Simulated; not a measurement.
{"formula": "La2Au4SnGe3", "space_group": "P-4m2", "property": "Mössbauer parameters", "of": {"nucleus": "197Au"}, "method": {"name": "r²SCAN", "program": "dft", "known_error": "Those of linear gold(I) were 11 to 38% too small, and those of square-planar gold(III) up to 1.9 mm/s off, most of all where the measured one is near zero."}, "notes": ["Spin–orbit coupling is left out, which can move the gradients at and beside Au and Sn. In our tests it moved some heavy elements' by next to nothing, and Bi's in Bi₂Se₃ by over half.", "The line was fitted to shifts from −1.47 to +2.45 mm/s, so one outside that range may be further off."], "values": {"sites": {"Au1": {"isomer_shift_mm_per_s": null, "quadrupole_splitting_mm_per_s": -1.46, "Vzz_1e21_V_per_m2": -13.8, "asymmetry": 0, "Vzz_axis": "along c"}, "Au2": {"isomer_shift_mm_per_s": null, "quadrupole_splitting_mm_per_s": -1.4, "Vzz_1e21_V_per_m2": -13.2, "asymmetry": 0, "Vzz_axis": "along c"}, "Au3": {"isomer_shift_mm_per_s": null, "quadrupole_splitting_mm_per_s": -1.05, "Vzz_1e21_V_per_m2": -9.07, "asymmetry": 0.76, "Vzz_axis": "along c (towards a neighbouring Ge)"}}}, "structure": {"cell": {"a": 4.463, "c": 10.995}, "sites": [["La", "2g", 0, 0.5, 0.2327], ["Au", "1a", 0, 0, 0], ["Au", "1b", 0.5, 0.5, 0], ["Au", "2g", 0, 0.5, 0.6448], ["Sn", "1c", 0.5, 0.5, 0.5], ["Ge", "1d", 0, 0, 0.5], ["Ge", "2g", 0, 0.5, 0.8719]], "relaxed_in": "r²SCAN", "starting_structure": "a calculated one from the Alexandria database"}, "ground_state": {"method": "r²SCAN", "program": "dft", "energy_above_hull_meV_per_atom": 7, "magnetic_order": "none"}, "notes_on_the_results": {"notes": ["The parameters are for atoms at rest. Velocities are for the γ ray of 77.3 keV. The splitting has the sign of eQVzz, for the ground level's tabulated quadrupole moment Q of +547 mb (Stone, IAEA, INDC(NDS)-0833, 2021). A site's number counts its element's sites in the structure's order.", "At Au1 the isomer shift comes out as +2.21 mm/s.", "At Au2 the isomer shift comes out as +2.20 mm/s.", "At Au3 the isomer shift comes out as +3.47 mm/s.", "By Löwdin's projections in the DFT code, Au1's d orbitals hold 9.59 electrons, and dxy + dx²−y² − (dxz + dyz)/2 − dz² is +0.04, with z along the axis of Vzz; Au2's d orbitals hold 9.59 electrons, and dxy + dx²−y² − (dxz + dyz)/2 − dz² is +0.04, with z along the axis of Vzz; Au3's d orbitals hold 9.56 electrons, and dxy + dx²−y² − (dxz + dyz)/2 − dz² is +0.03, with z along the axis of Vzz. These counts move charge from anions to cations, so they compare only between sites with like neighbours, and to about 0.03 electron. A positive imbalance makes Vzz more positive, but uneven p orbitals, which aren't counted, often outweigh it.", "The isomer shift is against a source in Pt, from the density at the nucleus by a straight line that is fitted to the measured shifts of 12 sites. It misses those by nearly a fifth of their range, so the shift isn't given as a value."]}, "run_times": {"this_property": ["r²SCAN single point with electric field gradients (10 atoms, 1,800 k-points): 3.5 min on 4 vCPUs (Intel Xeon).", "r²SCAN single point with electric field gradients on a coarser k-mesh as a check (10 atoms, 784 k-points): 52 s on 4 vCPUs (Intel Xeon).", "r²SCAN single point (10 atoms, 384 k-points): 46 s on 4 vCPUs (AMD EPYC).", "Together these used 20 vCPU-minutes."]}}